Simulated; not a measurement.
{"formula": "Y6Zn2Bi", "space_group": "Immm", "property": "Bader charges", "method": {"name": "r²SCAN, with Bader's analysis of the density", "program": "our DFT code", "known_error": "In our tests on over 100 crystals, our DFT code's and VASP's mean charges of an element differed by 0.01 e in the median, and by about 0.3 e at most, in perchlorates, where our DFT code's match a calculation with all the electrons."}, "notes": ["Sites are numbered by element in the order of the structure's list, and are given only where an element's atoms differ by 0.05 e or more.", "A Bader charge is not an oxidation state: in a salt it's usually smaller, and in an alloy it also counts how the atoms share the space.", "Our own script averages the atoms' charges, and gives any maximum of the density on a bond between two like atoms of a non-metal or metalloid to those atoms.", "Electrons between the atoms, as in an electride, count as an atom's unless the density has a maximum there.", "The values leave out spin–orbit coupling."], "values": {"mean_charges_e": {"Y": 1.08, "Zn": -2.17, "Bi": -2.12}, "charges_of_unlike_sites_e": {"Y1": 0.85, "Y2": 1.08, "Y3": 1.29, "Zn1": -2.13, "Zn2": -2.2}, "mean_basin_volumes_Å3": {"Y": 23.4, "Zn": 32.3, "Bi": 47.9}}, "structure": {"cell": {"a": 9.42, "b": 9.732, "c": 11.032}, "sites": [["Y", "8l", 0, 0.2967, 0.2244], ["Y", "8m", 0.1936, 0, 0.1817], ["Y", "8n", 0.2927, 0.3114, 0], ["Zn", "4g", 0, 0.1402, 0], ["Zn", "4i", 0, 0, 0.3842], ["Bi", "2b", 0, 0.5, 0.5], ["Bi", "2d", 0.5, 0, 0.5]], "relaxed_in": "r²SCAN", "starting_structure": "a calculated one from the Alexandria database"}, "ground_state": {"method": "r²SCAN", "program": "our DFT code", "energy_above_hull_meV_per_atom": 72, "magnetic_order": "none"}, "run_times": {"this_property": ["Our DFT code, r²SCAN single point with Bader charges (18 atoms, 192 k-points): 39 s on 16 vCPUs (Intel Xeon)."]}}